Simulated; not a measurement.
{"formula": "Pt4Cu15Au", "space_group": "P4/mmm", "property": "orbital make-up of the electronic states", "method": {"name": "r²SCAN, with Löwdin's projections of the states", "program": "our DFT code", "known_error": "In our tests on 61 crystals, our DFT code and VASP agreed within 0.05 eV on a centre and 1 point on a share nine times in ten, but another choice of orbitals often changes a share by 10 to 60% of itself, and typically moves a centre by 0.1 eV, or by 0.3 for an early metal's d and 0.7 for a metal's p."}, "notes": ["Our DFT code projects the states on free atoms' orbitals, made orthogonal by Löwdin's method, and our own script averages over energy, so counts and shares are approximate.", "A shell's centre is the mean energy of the middle 80% of its filled states, over all its element's atoms, and its marks are the means around their 10% and 90% points. Its count includes its share of the bonds, so a formally empty shell has one too.", "Energies are from the Fermi level, and states are counted down to −12 eV. A shell may have gaps between its marks, so its centre is a mean and needn't be a level. Weight in a distant band can pull a mark far out, and the centre too.", "Densities of states are of both spins, and are converged to about 5%, except beside narrow peaks and in dips. Those at the Fermi level are averaged over about 0.1 eV, so beside a steep edge they take in its tail.", "These states are calculated without spin–orbit coupling, which would split Au 5d and Pt 5d."], "caution": "Some of these results are doubtful; see the notes after them.", "structure": {"cell": {"a": 3.696, "c": 18.44}, "sites": [["Pt", "2g", 0, 0, 0.2016], ["Pt", "2g", 0, 0, 0.4005], ["Cu", "1c", 0.5, 0.5, 0], ["Cu", "2e", 0, 0.5, 0.5], ["Cu", "2h", 0.5, 0.5, 0.2019], ["Cu", "2h", 0.5, 0.5, 0.4007], ["Cu", "4i", 0, 0.5, 0.1027], ["Cu", "4i", 0, 0.5, 0.3012], ["Au", "1a", 0, 0, 0]], "relaxed_in": "r²SCAN", "starting_structure": "a calculated one from the Alexandria database"}, "values": {"filled_shells": {"Pt 5d": {"electrons_per_atom": 9.3, "centre_eV": -3.16, "lower_mark_eV": -5.3, "upper_mark_eV": -0.9}, "Cu 3d": {"electrons_per_atom": 9.8, "centre_eV": -2.52, "lower_mark_eV": -4.3, "upper_mark_eV": -1.2}, "Au 5d": {"electrons_per_atom": 9.7, "centre_eV": -5.17, "lower_mark_eV": -6.4, "upper_mark_eV": -2.3}}, "states_at_the_fermi_level_per_eV_per_atom": 0.31, "mean_states_per_eV_per_atom_in_ranges_from_the_fermi_level": {"−1.5 to 0 eV": 1.35, "−0.3 to 0 eV": 0.47, "0 to 0.3 eV": 0.25, "0 to 1.5 eV": 0.23}, "shares_at_the_fermi_level_percent": {"Cu 3d": 34, "Pt 5d": 15, "Au 5d": 1, "the rest": 50}, "states_at_the_fermi_level_per_eV_per_atom_of_its_element": {"Pt 5d": 0.23, "Cu 3d": 0.14, "Au 5d": 0.049}}, "ground_state": {"method": "r²SCAN", "program": "our DFT code", "energy_above_hull_meV_per_atom": 1, "magnetic_order": "none"}, "notes_on_the_results": {"notes": ["Within 1.5 eV of the Fermi level the density of states, per eV and atom and averaged over about 0.1 eV, is highest (2.80) at −1.40 eV. Within 1.5 eV of the Fermi level it is lowest (0.18) at +0.60 eV.", "The rest of the states lies in shells that aren't named, such as most elements' outer s, or in no orbital, as between the atoms. At the Fermi level it is so large that the named shells are a poor description. Most metals' empty p shells aren't projected on, so their neighbours' counts and shares take in part of that weight."]}, "run_times": {"this_property": ["Our DFT code, r²SCAN single point with density of states (20 atoms, 300 k-points, 1,296-point k-mesh for the density of states): 2.5 min on 16 vCPUs (Intel Xeon)."]}}